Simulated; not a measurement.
{"formula": "ScRu2Sn", "space_group": "P4/mmm", "property": "Mössbauer parameters", "of": {"nucleus": "119Sn"}, "method": {"name": "r²SCAN", "program": "dft", "known_error": "In our tests its isomer shifts missed 27 measured ones by 0.12 mm/s on average, and its splittings were typically a quarter off, and too large for tin(II)."}, "notes": ["The parameters are for atoms at rest. Velocities are for the γ ray of 23.87 keV. The splitting has the sign of eQVzz, for the excited level's tabulated quadrupole moment Q of −132 mb (Stone, IAEA, INDC(NDS)-0833, 2021).", "The isomer shift is against CaSnO₃ or SnO₂, from the density at the nucleus by a straight line that is fitted to the measured shifts of 27 sites. How well it ranks similar crystals hasn't been tested.", "Spin–orbit coupling is left out, which can move the gradients at and beside Sn. In our tests it moved some heavy elements' by next to nothing, and Bi's in Bi₂Se₃ by over half."], "values": {"sites": {"Sn": {"isomer_shift_mm_per_s": 1.29, "quadrupole_splitting_mm_per_s": 0.61, "Vzz_1e21_V_per_m2": -7.34, "asymmetry": 0, "Vzz_axis": "along c"}}}, "structure": {"cell": {"a": 3.225, "c": 6.3}, "sites": [["Sc", "1a", 0, 0, 0], ["Ru", "2h", 0.5, 0.5, 0.2576], ["Sn", "1b", 0, 0, 0.5]], "relaxed_in": "r²SCAN", "starting_structure": "a calculated one from the Open Quantum Materials Database"}, "ground_state": {"method": "r²SCAN", "program": "dft", "energy_above_hull_meV_per_atom": 90, "magnetic_order": "none"}, "notes_on_the_results": {"notes": ["By Löwdin's projections, Sn's valence shell holds 1.23 s and 2.71 p electrons, of which the p orbital along the axis of Vzz holds 0.99 electrons, and the two across it 0.86 each on average. These counts move charge from anions to cations, so they compare only between sites with like neighbours, and to about 0.03 electron. In our tests an imbalance of under 0.2 electron followed the gradient poorly. In a few test crystals an s electron was worth about +3.6 mm/s of shift, and a p electron −0.4.", "The remaining notes are on the crystal's structure and ground state.", "The crystal lies 90 meV per atom above another structure of this formula, one from the Materials Project in space group Fm-3m."]}, "run_times": {"this_property": ["r²SCAN single point with electric field gradients (4 atoms, 15,000 k-points): 7 s on 16 vCPUs (AMD EPYC).", "r²SCAN single point with electric field gradients (4 atoms, 5,832 k-points): 26 s on 4 vCPUs (Intel Xeon).", "r²SCAN single point (4 atoms, 3,150 k-points): 20 s on 4 vCPUs (Intel Xeon).", "Together these used 4.9 vCPU-minutes."]}}